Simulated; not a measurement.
{"formula": "Na3SiO3(OH)·H2O", "space_group": "P2_1/c", "property": "band gap", "method": {"name": "HSE06, without phonons or spin–orbit coupling, but for the values that name the coupling", "program": "dft"}, "notes": ["Coordinates of k are in the reciprocal axes of the conventional cell."], "values": {"band_gap_eV": 5.76, "gap_type": "indirect, but nearly direct", "valence_top_at": "zone-boundary point k = (0.5, 0, 0)", "conduction_bottom_at": "Γ", "least_direct_gap_eV": 5.78, "least_direct_gap_at": "Γ", "band_gap_with_spin_orbit_eV": 5.76}, "structure": {"cell": {"a": 7.826, "b": 5.939, "c": 11.108, "beta": 105.38}, "sites": [["Na", "4e", 0.0204, 0.2437, 0.0607], ["Na", "4e", 0.2459, 0.0127, 0.8331], ["Na", "4e", 0.3999, 0.1923, 0.5671], ["H", "4e", 0.0136, 0.6165, 0.1726], ["H", "4e", 0.158, 0.026, 0.285], ["H", "4e", 0.4257, 0.0944, 0.3314], ["Si", "4e", 0.3095, 0.7092, 0.636], ["O", "4e", 0.0704, 0.1511, 0.2768], ["O", "4e", 0.1892, 0.5627, 0.1084], ["O", "4e", 0.2309, 0.5126, 0.537], ["O", "4e", 0.3355, 0.6384, 0.7817], ["O", "4e", 0.4873, 0.2275, 0.3819]], "relaxed_in": "r²SCAN", "starting_structure": "a measured one from the Crystallography Open Database"}, "ground_state": {"method": "r²SCAN", "program": "dft", "energy_above_hull_meV_per_atom": 1, "band_gap_eV": 4.66, "magnetic_order": "none"}, "notes_on_the_results": {"notes": ["Spin–orbit coupling doesn't change the gap in r²SCAN on this structure, and so is taken not to change HSE06's."], "on_the_method": {"known_error": "In our tests on crystals other than halides to which it gave 4 to 6 eV, HSE06 missed 14 measured band gaps by 0.4 eV on average, nearly always too narrow, and 28 edges of absorption by as much, either way."}}, "run_times": {"this_property": ["HSE06 single point with band energies (48 atoms, 12 k-points, bands at 6 k-points): 38 s on 16 vCPUs (AMD EPYC).", "r²SCAN+SOC single point with band energies (48 atoms, 24 k-points, with a search for the band edges over many further k-points): 89 s on 16 vCPUs (Intel Xeon).", "Together these used 34 vCPU-minutes.", "Of these, the runs added for a study of the band edges with spin–orbit coupling (methods run: r²SCAN+SOC) used 24 vCPU-minutes.", "A calculation may also rest on runs that weren't added for it."]}}